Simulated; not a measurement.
{"formula": "Ag2ZnGeS4", "space_group": "I-4", "property": "vacancy", "of": {"defect": "Ag vacancy", "site": ["Ag", "2c", 0, 0.5, 0.25], "charge": 0}, "method": {"name": "r²SCAN supercell, relaxed in a fixed cell", "program": "dft", "known_error": "In 25 pure metals the vacancy's energy was 0.3 eV from the measured one on average and up to 1.1 eV off, and five vacancies other than O's in compounds with a gap were 0.2 to 1.1 eV too low; no alloy or metallic compound was checked, and of magnetic compounds only two oxides, whose O vacancies were 0.3 and 0.9 eV too high."}, "notes": ["It is in a supercell of 64 atoms that repeats every 11.5 Å.", "In the compound the chemical potential of Ag is at most its element's, and wherever it is lower, the vacancy costs less by as much.", "This functional tends to spread holes that may really be localised, with a distortion and a deep level, and no starting structure was made to localise a single one.", "Only the neutral defect was calculated, though in a crystal with a gap a charged one may cost less.", "An element's sites are numbered in the order in which the structure lists them.", "The remaining notes are on the crystal's structure and ground state.", "r²SCAN puts Cu's and Ag's filled d levels too high, so such a compound's gap is typically 0.6 to 1.1 eV too narrow, and can close."], "caution": "Some of these results are doubtful; see the notes after them.", "values": {"formation_energy_with_its_atom_put_in_its_element_eV": 1.0, "the_same_with_no_atom_moved_eV": 1.2, "element_as": "fcc Ag (space group Fm-3m)", "change_of_net_moment_muB": null}, "structure": {"cell": {"a": 5.743, "c": 10.414}, "sites": [["Ag", "2a", 0, 0, 0], ["Ag", "2c", 0, 0.5, 0.25], ["Zn", "2b", 0, 0, 0.5], ["Ge", "2d", 0, 0.5, 0.75], ["S", "8g", 0.2101, 0.2598, 0.6275]], "relaxed_in": "r²SCAN", "starting_structure": "a calculated one from the Materials Project"}, "ground_state": {"method": "r²SCAN", "program": "dft", "energy_above_hull_meV_per_atom": 0, "magnetic_order": "none"}, "notes_on_the_results": {"notes": ["Of the sites that DFT relaxed, the cheapest is Ag2.", "Relaxing moves the nearest atoms: 4 S by 0.11 Å inwards.", "It has no moment in this cell, where both spins share an odd number of electrons equally, though a lone vacancy would have at least one unpaired. The crystal's gap in r²SCAN is 1.45 eV, and the vacancy leaves 1.0 holes in the valence band or near it. Electrons or holes crowd the band of so small a cell, and an estimate of that, 0.11 eV, has been taken off the energy. Even so, the vacancy's energy can lie 0.5 eV from a lone one's.", "A learned potential (PET-OMat) gave DFT its first guesses, and found no other low minimum by pushing the atoms around this vacancy. Also relaxed: Ag1, 0.01 eV higher (its largest move is S's 0.20 Å)."]}, "run_times": {"this_property": ["The learned potential PET-OMat, relaxations of a supercell with a vacancy (63 atoms, 2 defect positions): 34 s on 16 vCPUs (Intel Xeon).", "r²SCAN relaxation in a fixed cell, 3 runs (9 k-points): from 23 s to 29 s (both of those: 63 atoms, 4 steps) on 16 vCPUs (AMD EPYC), summing to 79 s.", "r²SCAN single point, 8 runs (63 atoms): from 18 s (9 k-points) to 36 s (9 k-points, spin-polarised) on 16 vCPUs (AMD EPYC), summing to 3.4 min.", "r²SCAN single point, 2 runs (8 atoms): 8 s (72 k-points) and 9 s (128 k-points) on 4 vCPUs (AMD EPYC).", "Together these used 85 vCPU-minutes.", "Its runs, timed or not, include those on the perfect crystal, but not any shared ones behind its element's energy."]}}